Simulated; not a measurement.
{"formula": "KDy2Cl7", "space_group": "P2_1/c", "property": "Bader charges", "method": {"name": "r²SCAN+rVV10, with Bader's analysis of the density", "program": "our DFT code", "known_error": "In our tests on ten compounds of lanthanides with 4f in the core, our DFT code's charge on the lanthanide was 0.03 to 0.08 e higher than VASP's, and no other element's differed by more."}, "notes": ["A Bader charge is not an oxidation state: in a salt it's usually smaller, and in an alloy it also counts how the atoms share the space.", "Our own script averages the atoms' charges, and gives any maximum of the density on a bond between two like atoms of a non-metal or metalloid to those atoms.", "The remaining notes are on the crystal's structure and ground state.", "Dy is calculated as trivalent, with its 4f electrons held in the core, so their moment and levels are left out. Its PAW file is pslibrary's, regenerated with an added f projector that was set by agreement with VASP.", "The gap in r²SCAN+rVV10 is usually too narrow, but the 4f levels that are left out, above all Pr's and Tb's, can really lie inside a wide gap, and make the real one narrower still."], "structure": {"cell": {"a": 6.821, "b": 12.524, "c": 12.46, "beta": 89.74}, "sites": [["K", "4e", 0.1987, 0.2094, 0.4591], ["Dy", "4e", 0.2128, 0.5366, 0.2624], ["Dy", "4e", 0.2903, 0.6611, 0.7535], ["Cl", "4e", -0.0068, 0.7087, 0.3198], ["Cl", "4e", 0.0437, 0.5706, 0.6134], ["Cl", "4e", 0.0783, 0.522, 0.8718], ["Cl", "4e", 0.2638, 0.6847, 0.0995], ["Cl", "4e", 0.4369, 0.0667, 0.6215], ["Cl", "4e", 0.4401, 0.0916, 0.885], ["Cl", "4e", 0.4849, 0.6715, 0.335]], "relaxed_in": "r²SCAN+rVV10", "starting_structure": "a calculated one from the Materials Project"}, "values": {"mean_charges_e": {"K": 0.89, "Dy": 2.13, "Cl": -0.73}, "mean_basin_volumes_Å3": {"K": 21.9, "Dy": 15.0, "Cl": 30.5}}, "ground_state": {"method": "r²SCAN+rVV10", "program": "our DFT code", "energy_above_hull_meV_per_atom": 0, "magnetic_order_without_4f_moments": "none"}, "run_times": {"this_property": ["Our DFT code, r²SCAN+rVV10 single point with Bader charges (40 atoms, 45 k-points): 51 s on 16 vCPUs (AMD EPYC)."]}}